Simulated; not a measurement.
{"property": "core-level binding energies and their shifts (XPS)", "surface": "fluorinated monoclinic HfO₂(-111), with 18.3 F per nm²", "species": "SiH(NMe2)3 (tris(dimethylamino)silane), adsorbed whole. 2 of its N are each bonded to 1 Hf of the surface. Within the slab 2 Hf–O and 4 Hf–F bonds opened and 1 Hf–F bond formed.", "structure_from": "r²SCAN+rVV10 in our DFT code relaxed it, after a search with a learned potential. It's the lowest structure found in which the adsorbate stays whole, and its reactions, which may lead lower, weren't searched for. In that functional it lies at -1.62 eV from the clean slab and the free adsorbate.", "series": ["Core levels after adsorption of the dimethylaminosilanes on fluorinated monoclinic HfO₂(-111), with 18.3 F per nm², changing the number of amino groups", "Core levels after adsorption of SiH(NMe2)3 on fluorinated crystalline oxides, changing the oxide", "Core levels after adsorption of SiH(NMe2)3 on monoclinic HfO₂(-111), changing how the surface is ended"], "slab": "The slab was cut from the bulk crystal, with 3 trilayers, of which the lowest is held. Some of the top layer's O were each exchanged for two F, at places that were sought with the learned potential PET-MAD and ranked in r²SCAN+rVV10. That layer is an oxyfluoride, with about a quarter of the F below the surface. Its back has the same ending, which is held too. Here its cell has 48 F, 36 Hf, 48 O, Si, 19 H, 6 C and 3 N in all, on 1.31 nm², which makes 0.76 of the added species per nm². The clean face is metastable, as a rearranged form of a slab of 132 atoms lies about 2.0 eV lower in r²SCAN+rVV10.", "definition": "A binding energy is the energy that takes one electron out of that atom's core shell, with the other electrons relaxed and the nuclei held, as in the main line of an X-ray photoelectron spectrum (XPS). It counts from the clean face's vacuum level, with the substrate's own lines held where they are on the clean face, as spectra are aligned in practice. A measured spectrum counts from the sample's Fermi level, and so lies several eV lower, so it's the distances between the lines here, the substrate's included, that compare with one. A shift is this line less the other, so that a positive one is a higher binding energy. Its initial-state part is the change in the depth of the shell's Kohn–Sham level without a hole, and its final-state part is the rest, which is negative where the hole is better screened. Satellites, multiplets and vibrations are left out.", "method": "Plane-wave PAW DFT in VASP 6.6.1, in r²SCAN, HSE06 and PBEsol, all on that one structure, with a cutoff of 450 eV, real-space projectors, Gaussian smearing of 0.05 eV, the Γ point, and the Coulomb kernel cut off across the vacuum. The PAW files are F, Hf_sv_GW, O, Si_GW, H, C and N_GW. Each energy is the difference of two self-consistent total energies, with and without the hole (ΔSCF). The hole is spherical and has no spin, and the rest of the core is frozen. The runs have no spin. The electron leaves the slab. Our own classical correction turns the thin slab, with a hole in every cell, into a thick solid with one hole. It treats the hole as a charge in a layered dielectric (after Komsa and Pasquarello, Phys. Rev. Lett. 110, 095505, 2013), whose permittivity is the slab's own answer to a field in r²SCAN. With a hole the bands' fillings are held, with few or no empty bands, so VASP's warnings of too few bands and of their order are expected. The energy is minimised until a step gains under 3 meV, or for at most 16 steps (twice, if those still gain over 30), in PBEsol from the ground state's orbitals, and then in each other functional from the last one's. That aims at the state which grows out of the ground state, though where the hole pulls an empty level down, electrons can drift into it. Charges are Bader's, from critic2, and count the hole's own. They're only a rough guide to a shift, since a hole makes its atom's basin swell, and the border between two atoms of one element moves easily. So a species' gain of Bader electrons overstates what the hole draws from the slab, most of all where its atom is bonded to the surface. A bond here is a distance within about 0.4 Å of the sum of two covalent radii.", "scale": "The calculation gives only differences, so each functional is made to match one measured line of each element, which no shift depends on: Si 2p3/2 at 107.1 eV in SiH4 gas (our estimate from the 107.3 eV that Ozaki et al., 2016 give for Si 2p, which we take for the doublet's centre); N 1s at 405.52 eV in NH3 gas (as given by Jana and Herbert, 2023); C 1s at 290.84 eV in CH4 gas (as given by Wang and Chong, 2025); Hf 4f7/2 at 14.2 eV from the Fermi level in hafnium (as given by the X-Ray Data Booklet), with HSE06 made to match r²SCAN on HfCl4 gas instead; O 1s at 539.9 eV in H2O gas (as given by Ozaki et al., 2016); F 1s at 694.31 eV in HF gas (as given by Beach, 1985). ", "known_errors": "Our lab check was on OH, water and small molecules on oxides, half of them on TiO₂. r²SCAN missed 14 measured shifts between two lines of one element in one sample by 0.30 eV on average, or 11% of their mean size (HSE06 by 0.31 eV and PBEsol by 0.29 eV), and by 1.1 at most, and had the right sign in 14 of the 14 of 0.2 eV or more. It missed 4 distances between lines of unlike elements by 0.34 eV on average, or 0.16% (HSE06 by 0.26 eV and PBEsol by 0.53 eV), and by 0.5 at most. That met our own marks. It had no case like this one, with such a species on this sort of substrate, so these values' errors may be larger. A transition metal's own line in a compound is less sure: r²SCAN missed 6 measured shifts of Ti, Cr, Fe and Co between gases by 0.45 eV on average, or 18% (HSE06 by 0.30 eV). The scale of Hf is set in a metallic crystal, and carries over to other materials less well. On such scales r²SCAN's binding energies of gases were off from measurements by -0.1 to +0.1 eV for Sn, -1.2 to -0.3 eV for Ti, -1.1 to -0.3 eV for Cr, +0.3 to +0.4 eV for Fe and +0.2 to +0.9 eV for Co (at most 0.3%), and no other element was tested. A distance between such a line and another element's has that error too, and shifts between like compounds should be surer. On the molecules by which we chose the PAW files, r²SCAN's shifts differed on average from those of all-electron PySCF, whose whole core relaxes, by 0.18 eV for Si (7%; 6 molecules; 0.11 eV in the final-state part alone), 0.04 eV for N (1%; 8 molecules; 0.02 eV in the final-state part alone), 0.05 eV for C (1%; 10 molecules; 0.03 eV in the final-state part alone), 0.04 eV for Hf (2%; 3 molecules; 0.25 eV in the final-state part alone), 0.03 eV for O (2%; 8 molecules; 0.05 eV in the final-state part alone) and 0.03 eV for F (3%; 8 molecules; 0.01 eV in the final-state part alone). In tests on a few insulators and semiconductors, a line moved by 0.03 eV on average and 0.16 at most with the holes twice as far apart, at the same coverage (21 holes, in PBEsol); by 0.03 eV on average and 0.10 at most with a thicker slab (9 holes, in PBEsol); by 0.01 eV on average and 0.08 at most with a finer k-mesh (15 holes, in PBEsol); by 0.03 eV on average and 0.13 at most with a cutoff of 600 eV and exact projectors (9 holes, in r²SCAN). Between our thin slabs of one compound, the distance of the substrate's own lines from each other varies by up to about 0.4 eV (0.7 in SrTiO₃). No shift of a surface species from a free molecule was checked against measurements, and such a one also has the error of the face's vacuum level. The lines are for this coverage, and include the field of the species in the other cells. In three PBEsol tests outside metals, a quarter of the coverage moved a line by 0.14 to 0.37 eV, or 14 to 27% of the species' change to the vacuum level. A line also depends on its structure: bonds 0.02 Å shorter moved one molecule's Hf 4f by 0.22 eV.", "not_calculated": "The lines of 2 further sorts of atom in or beside the species.", "substrate": {"about": "Its own lines are of a hole on one atom near the clean slab's middle, which is only 5 Å under its outermost atoms, moved by their initial-state shifts to the mean of that element's atoms there.", "binding_energy_eV": {"Hf 4f7/2": {"r²SCAN": 23.8, "HSE06": 23.9, "PBEsol": 23.3}, "O 1s": {"r²SCAN": 537.84, "HSE06": 537.95, "PBEsol": 537.83}}, "standard_deviation_of_those_atoms'_levels_in_r²SCAN_eV": {"Hf": 0.08, "O": 0.21}, "electronic_permittivity_in_the_slab's_middle_in_r²SCAN": 4.4, "change_of_the_vacuum_level_from_the_clean_face's_in_r²SCAN_eV": -2.87}, "lines": [{"line": "Si 2p3/2", "atom": "Si1", "which_is": "Si in SiH(NMe2)3, bonded to H and 3 N", "atoms_like_it_with_itself": 1, "bond_lengths_ang": {"H": [1.47], "N": [1.7, 1.77, 1.8]}, "height_over_the_clean_face's_outermost_heavy_atom_ang": 3.0, "binding_energy_eV": {"r²SCAN": 109.17, "HSE06": 109.3, "PBEsol": 108.98}, "shifts": [{"from": "free SiH(NMe2)3's Si bonded to H and 3 N", "eV": {"r²SCAN": 3.0, "HSE06": 3.1, "PBEsol": 2.9}, "initial-state_part_in_r²SCAN_eV": 3.89, "final-state_part_in_r²SCAN_eV": -0.89}], "in_r²SCAN": {"bader_charge_without_and_with_the_hole_e": [2.93, 2.63], "species'_gain_of_bader_electrons_with_the_hole": 0.11, "correction_for_the_hole's_images_already_included_eV": 3.12}}, {"line": "N 1s", "atom": "N2", "which_is": "N in SiH(NMe2)3, bonded to 2 C and Si, and to Hf of the surface", "atoms_like_it_with_itself": 2, "bond_lengths_ang": {"C": [1.49, 1.49], "Si": [1.77], "surface Hf": [2.46]}, "height_over_the_clean_face's_outermost_heavy_atom_ang": 1.8, "binding_energy_eV": {"r²SCAN": 406.6, "HSE06": 406.75, "PBEsol": 406.65}, "shifts": [{"from": "free SiH(NMe2)3's N bonded to 2 C and Si", "eV": {"r²SCAN": 2.84, "HSE06": 2.95, "PBEsol": 2.73}, "initial-state_part_in_r²SCAN_eV": 4.0, "final-state_part_in_r²SCAN_eV": -1.16}], "in_r²SCAN": {"bader_charge_without_and_with_the_hole_e": [-1.52, -1.32], "species'_gain_of_bader_electrons_with_the_hole": 0.13, "range_of_the_like_atoms'_initial-state_shifts_from_this_one_eV": [0.0, 0.3], "correction_for_the_hole's_images_already_included_eV": 3.01}}, {"line": "C 1s", "atom": "C3", "which_is": "C in SiH(NMe2)3, bonded to 3 H and N", "atoms_like_it_with_itself": 6, "bond_lengths_ang": {"H": [1.09, 1.09, 1.1], "N": [1.49]}, "height_over_the_clean_face's_outermost_heavy_atom_ang": 2.1, "binding_energy_eV": {"r²SCAN": 293.08, "HSE06": 293.17, "PBEsol": 292.94}, "shifts": [{"from": "free SiH(NMe2)3's C bonded to 3 H and N", "eV": {"r²SCAN": 1.95, "HSE06": 2.03, "PBEsol": 1.83}, "initial-state_part_in_r²SCAN_eV": 2.88, "final-state_part_in_r²SCAN_eV": -0.93}], "in_r²SCAN": {"bader_charge_without_and_with_the_hole_e": [0.26, -0.81], "species'_gain_of_bader_electrons_with_the_hole": 0.08, "range_of_the_like_atoms'_initial-state_shifts_from_this_one_eV": [-0.27, 0.44], "correction_for_the_hole's_images_already_included_eV": 3.02}}, {"line": "N 1s", "atom": "N4", "which_is": "N in SiH(NMe2)3, bonded to 2 C and Si", "atoms_like_it_with_itself": 1, "bond_lengths_ang": {"C": [1.45, 1.46], "Si": [1.7]}, "height_over_the_clean_face's_outermost_heavy_atom_ang": 4.5, "binding_energy_eV": {"r²SCAN": 406.69, "HSE06": 406.76, "PBEsol": 406.73}, "shifts": [{"from": "free SiH(NMe2)3's N bonded to 2 C and Si", "eV": {"r²SCAN": 2.96, "HSE06": 2.99, "PBEsol": 2.83}, "initial-state_part_in_r²SCAN_eV": 3.74, "final-state_part_in_r²SCAN_eV": -0.78}], "in_r²SCAN": {"bader_charge_without_and_with_the_hole_e": [-1.57, -1.33], "species'_gain_of_bader_electrons_with_the_hole": 0.1, "correction_for_the_hole's_images_already_included_eV": 3.27}}, {"line": "Hf 4f7/2", "atom": "Hf5", "which_is": "surface Hf bonded to 4 F and O, and to 2 N of the species", "atoms_like_it_with_itself": 1, "bond_lengths_ang": {"F": [1.91, 2.11, 2.11, 2.14], "O": [2.07], "species N": [2.33, 2.46]}, "height_over_the_clean_face's_outermost_heavy_atom_ang": -0.1, "binding_energy_eV": {"r²SCAN": 24.88, "HSE06": 25.01, "PBEsol": 24.35}, "shifts": [{"from": "the substrate's own line", "eV": {"r²SCAN": 1.08, "HSE06": 1.11, "PBEsol": 1.05}, "initial-state_part_in_r²SCAN_eV": 0.73, "final-state_part_in_r²SCAN_eV": 0.35}], "in_r²SCAN": {"bader_charge_without_and_with_the_hole_e": [2.71, 2.84], "correction_for_the_hole's_images_already_included_eV": 2.8}}, {"line": "O 1s", "atom": "O6", "which_is": "surface O bonded to 2 Hf", "atoms_like_it_with_itself": 1, "bond_lengths_ang": {"Hf": [1.89, 1.97]}, "height_over_the_clean_face's_outermost_heavy_atom_ang": -3.6, "binding_energy_eV": {"r²SCAN": 536.83, "HSE06": 536.91, "PBEsol": 536.83}, "shifts": [{"from": "the substrate's own line", "eV": {"r²SCAN": -1.01, "HSE06": -1.04, "PBEsol": -1.0}, "initial-state_part_in_r²SCAN_eV": -0.88, "final-state_part_in_r²SCAN_eV": -0.13}], "in_r²SCAN": {"bader_charge_without_and_with_the_hole_e": [-1.18, -0.72], "correction_for_the_hole's_images_already_included_eV": 2.42}}, {"line": "F 1s", "atom": "F7", "which_is": "surface F bonded to 2 Hf", "atoms_like_it_with_itself": 3, "bond_lengths_ang": {"Hf": [2.14, 2.14]}, "height_over_the_clean_face's_outermost_heavy_atom_ang": -0.2, "binding_energy_eV": {"r²SCAN": 692.85, "HSE06": 692.87, "PBEsol": 692.66}, "in_r²SCAN": {"bader_charge_without_and_with_the_hole_e": [-0.76, -0.01], "range_of_the_like_atoms'_initial-state_shifts_from_this_one_eV": [-0.18, 0.32], "correction_for_the_hole's_images_already_included_eV": 2.73}}, {"line": "O 1s", "atom": "O8", "which_is": "surface O bonded to 3 Hf", "atoms_like_it_with_itself": 1, "bond_lengths_ang": {"Hf": [2.02, 2.09, 2.11]}, "height_over_the_clean_face's_outermost_heavy_atom_ang": -3.2, "binding_energy_eV": {"r²SCAN": 537.46, "HSE06": 537.58, "PBEsol": 537.44}, "shifts": [{"from": "the substrate's own line", "eV": {"r²SCAN": -0.38, "HSE06": -0.37, "PBEsol": -0.39}, "initial-state_part_in_r²SCAN_eV": -0.37, "final-state_part_in_r²SCAN_eV": -0.01}], "in_r²SCAN": {"bader_charge_without_and_with_the_hole_e": [-1.27, -0.77], "correction_for_the_hole's_images_already_included_eV": 2.44}}], "agreement_of_the_functionals": {"shifts_whose_sign_they_agree_on": 7, "shifts_whose_sign_they_disagree_on": 0, "their_mean_span": "0.13 eV, or 7% of the shifts' mean size"}, "clean_face's_top_atoms'_binding_energies_in_r²SCAN_eV": ["F bonded to Hf, 0.0 Å deep: 690.96", "Hf bonded to 5 F and 3 O, 1.8 Å deep: 24.59", "O bonded to 3 Hf, 1.9 Å deep: 538.40", "F bonded to 2 Hf, 0.9 Å deep: 692.22", "F bonded to 3 Hf, 1.4 Å deep: 693.89", "Hf bonded to 5 F and 4 O, 2.1 Å deep: 25.17", "Hf bonded to 3 O and 4 F, 2.2 Å deep: 24.73", "Hf bonded to 3 F and 4 O, 2.7 Å deep: 24.60"], "structure": {"about": "In Å, with z along the outward normal. The atoms with lines are numbered, and the rest of the species and the slab's nearest atoms follow.", "cell_ang": [[11.87, 0.0, 0.0], [-4.945, 11.033, 0.0], [0.0, 0.0, 28.0]], "atoms": ["Si1 0.00 0.00 0.00", "N2 1.26 -0.45 -1.15", "C3 -2.51 0.66 -0.86", "N4 -0.02 -0.77 1.51", "Hf5 -0.20 0.07 -3.05", "O6 1.14 0.10 -6.51", "F7 -0.03 -2.06 -3.15", "O8 -1.88 1.60 -6.16", "H 0.05 1.44 0.26", "C 2.45 0.44 -1.06", "C 1.76 -1.85 -1.07", "H 3.17 0.17 -1.84", "H 2.94 0.32 -0.09", "H 2.16 1.48 -1.21", "H 2.32 -1.99 -0.14", "H 2.44 -2.03 -1.90", "H 0.96 -2.57 -1.13", "N -1.40 -0.32 -1.09", "C -1.96 -1.69 -0.91", "H -2.16 1.67 -1.05", "H -2.87 0.57 0.17", "H -3.32 0.43 -1.55", "H -2.31 -1.81 0.12", "H -1.21 -2.45 -1.12", "H -2.79 -1.83 -1.59", "C -0.08 0.00 2.74", "C -0.01 -2.20 1.77", "H -0.08 1.07 2.53", "H 0.78 -0.22 3.38", "H -0.99 -0.23 3.31", "H -0.90 -2.50 2.33", "H 0.02 -2.78 0.85", "H 0.87 -2.47 2.37", "Hf 2.79 -0.37 -5.70", "F 0.25 1.81 -2.43", "Hf 1.15 0.22 -8.47", "Hf -2.74 3.35 -5.66", "O -0.76 -0.54 -4.95", "Hf -1.90 1.41 -8.24", "Hf -2.74 -0.11 -5.26", "F 1.73 0.01 -3.89", "F -1.98 1.07 -3.58", "F -2.95 -1.18 -3.60", "Hf -0.49 -2.48 -5.20", "F 3.67 -2.60 -3.73", "F -4.10 1.62 -5.22", "O 3.30 -0.25 -7.77", "O -2.41 3.49 -7.78", "F 3.27 2.30 -3.39", "O -3.24 -0.20 -7.41", "F 1.60 -2.19 -5.20", "F -1.71 -3.85 -4.30", "O -0.85 -0.39 -8.29", "F -1.10 3.47 -4.29", "F -5.53 1.10 -3.18", "F 1.34 2.82 -5.49", "O 0.05 2.01 -8.42"]}, "run_times": ["the ground state of a slab in VASP, in PBEsol and then r²SCAN and then HSE06, with its answer to a field (161 atoms): 4,011 s on 16 vCPUs (Intel Xeon).", "a core hole of a slab in VASP, in PBEsol and then r²SCAN and then HSE06, 8 runs (161 atoms): 2,454 to 6,348 s each on 16 vCPUs (AMD EPYC, Intel Xeon)."]}